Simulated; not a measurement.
{"formula": "K3Mg2PaO6", "space_group": "C2/m", "property": "refractive index and optical absorption", "method": {"name": "r²SCAN by independent particles, moved to HSE06's gap, without excitons, local fields, phonons or spin–orbit coupling", "program": "dft", "known_error": "In our tests on 54 crystals with direct gaps over 1.2 eV, it missed the refractive index measured below the gap by 3% on average, while Abbe numbers were about a quarter too high, and absorption near the edge was often only half the measured."}, "notes": ["If p, d or f levels of Pa form a band edge, spin–orbit coupling mixes them, which can brighten a weak or forbidden transition, though not one that parity forbids, and can shrink the spread between polarisations. r²SCAN misplaces the f levels of Pa, so the transitions from or to them are unreliable.", "The onsets share the error of HSE06's gap. In our three tests on gaps that end in an empty f level, HSE06 without spin–orbit coupling lay 0 to 1.1 eV above the measured optical gap.", "Coordinates of k are in the reciprocal axes of the conventional cell.", "The remaining notes are on the crystal's structure and ground state.", "Few compounds of Pa have been made, so a missing competing phase is likelier than usual.", "Where empty 5f levels set the gap, that in r²SCAN can be far narrower than a hybrid functional's, and we haven't tested it against measurement.", "With spin–orbit coupling a gap in r²SCAN is usually too narrow, so it needn't be nearer the real one than the gap without."], "caution": "Some of these results are doubtful; see the notes after them.", "structure": {"cell": {"a": 5.656, "b": 9.821, "c": 6.419, "beta": 106.8}, "sites": [["K", "2a", 0, 0, 0], ["K", "4g", 0, 0.3245, 0], ["Mg", "4h", 0, 0.1666, 0.5], ["Pa", "2d", 0, 0.5, 0.5], ["O", "4i", 0.2276, 0, 0.6836], ["O", "8j", 0.2274, 0.3334, 0.6808]], "relaxed_in": "r²SCAN", "starting_structure": "a guess, made by putting other elements into a structure that a learned potential had relaxed, and scaling its cell"}, "values": {"refractive_index_at_long_wavelengths": 1.77, "electronic_permittivity": 3.12, "refractive_index_at_589_nm": 1.79, "refractive_index_at_589_nm_by_polarisation": {"perpendicular to the ab plane": 1.76, "along b": 1.8, "along a": 1.8}, "birefringence_at_long_wavelengths": 0.04, "birefringence_at_589_nm": 0.043, "abbe_number": 50, "onset_of_direct_absorption_at_1_per_μm_eV": 5.63, "onset_above_band_gap_eV": 0.38, "onset_of_direct_absorption_at_10_per_μm_eV": 6.62, "direct_absorption_at_589_nm_per_μm": 0, "efficiency_of_an_ideal_solar_cell_0.5_μm_thick_by_direct_absorption_percent": 0.0}, "ground_state": {"method": "r²SCAN", "program": "dft", "energy_above_hull_meV_per_atom": 86, "magnetic_order": "none"}, "notes_on_the_results": {"notes": ["Every transition is moved up by 1.60 eV, which makes the least direct gap 5.38 eV, as in HSE06. The band gap in HSE06 is 5.26 eV, and without phonons nothing is absorbed between the two.", "The transition across r²SCAN's least direct gap, at the zone-boundary point k = (0, 1, 0), is forbidden or nearly so: its Kane energy 2|p|²/m is under 0.01 eV. No transition at that point up to 3.0 eV higher has a mean Kane energy of 1 eV.", "Some polarisation reaches 1 per μm at 5.51 eV, and at 6.04 eV all of them do, a spread of 0.53 eV. The first polarisation lies along a and the last nearly perpendicular to the ab plane, 87° apart. In between, the strongest absorption falls back to 0.98 per μm, at 5.58 eV.", "Up to 12 eV, the mean ε₂, smoothed by 0.1 eV, has peaks of 2.7 at 7.0 eV, 4.1 at 8.6 eV and 3.7 at 11.3 eV.", "Spin–orbit coupling, which is left out, narrows the least direct gap by 0.19 eV, and may move the onsets by as much."]}, "run_times": {"this_property": ["HSE06 single point with band energies (12 atoms, 30 k-points, bands at 6 k-points): 42 s on 16 vCPUs (Intel Xeon).", "r²SCAN single point with independent-particle optics (12 atoms, 100 k-points, 97 bands, k·p interpolation between the k-points): 69 s on 4 vCPUs (Intel Xeon).", "r²SCAN single point with independent-particle optics (12 atoms, 100 k-points, 1 k-point for the optics, 34 empty bands): 25 s on 4 vCPUs (Intel Xeon).", "Together these used 17 vCPU-minutes."]}}